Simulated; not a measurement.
{"material": "Cu(111) on NaCl(110) (rock salt structure)", "family": "metal films on oxides and halides", "design": {"metal": "Cu(111)", "substrate": "NaCl(110)"}, "interface": "Cu(111) on NaCl(110) (rock salt structure)", "metal_structure": "fcc", "model": "A clean film on a clean face, at 0 K. It is strained to a common cell with at least six of its atoms to a layer, and never to a smaller one or a multiple of that, even where the two lattices match, so it usually meets the face at many different sites. The work of adhesion is the work to part them, or twice the metal's surface energy if that is less. The contact angle follows from it by the Young–Dupré equation.", "method": "r²SCAN+rVV10 with PAW at 450 eV, in the DFT code. The learned potential PET-MAD searched for the face's reconstruction and the film's placing, and DFT relaxed the lowest that it found, with the ceramic's lower half held and the film's outer layers rigid. There is no dipole correction. Each material's crystal and surface energy, and an insulator's band edges, were calculated once beforehand, and aren't among this design's timed runs.", "check_against_measurements": {"summary": "The work of adhesion was compared with published wetting, mostly read at second hand (Harding 1970, Ogino 1973, Li 1992, Gladkikh 2015, and others). Nearly all is of liquid drops, whose works were divided by 0.78, the median ratio of the liquids' measured tensions to the calculated surface energies. On 46 pairs, changes were 0.73 J/m² off, against 0.84 for predicting none, but changes of substrate alone were no better than predicting none, and Fe, Co and Ni on silica came out about 1 J/m² too low. So the least change is supported only for a change of metal. A single contact angle, fitted to all pairs, does better, at 0.60. Pairs that reacted in the laboratory were left out, though some are allowed here, such as Ti on MgO. The angle was not scored, and the height and the barrier are unchecked. Three pairs that were found later, on Y₂O₃ and BaTiO₃, were missed by 0.4 to 0.6 J/m², and leave those figures nearly as they are. Only 16 of the listed crystals were compared, so the rest are unchecked, as are films of Sb, Bi and compounds.", "properties": {"work of adhesion": {"bar": "missed, with an error in a change of 0.73 J/m² where at most 0.45 was allowed, and 73% of signs right where 80% were needed", "least_change_taken_as_resolved": "0.8 J/m²"}}, "failed": {"a work of adhesion's change between two substrates": "an error in a change of 0.68 J/m², against a bar of 0.45 and 0.60 for predicting no change"}}, "work_of_adhesion_J_per_m2": 0.53, "work_to_part_J_per_m2": 0.53, "work_to_part_before_sides_relax_J_per_m2": 0.56, "work_to_part_by_PET_MAD_J_per_m2": 0.33, "given_back_as_sides_relax_J_per_m2": {"film": 0.03, "ceramic": 0.01}, "contact_angle_degrees": 136, "metal_surface_energy_J_per_m2": 1.85, "ceramic_surface_energy_mean_of_both_faces_J_per_m2": 0.47, "first_layer_above_highest_ceramic_atom_angstrom": 2.62, "first_layer_to_nearest_ceramic_atom": {"Cu–Na": {"least_angstrom": 2.83, "mean_angstrom": 3.34, "film_atoms": 16, "film_atoms_near_the_least": 6, "near_means_within_angstrom": 0.35}, "Cu–Cl": {"least_angstrom": 2.6, "mean_angstrom": 3.27, "film_atoms": 16, "film_atoms_near_the_least": 4, "near_means_within_angstrom": 0.35}}, "in_the_top_angstrom_of_a_cell_of_the_bare_face": "1 Cl and 1 Na", "area_angstrom2": 87.7, "film_principal_strains": [0.0265, -0.0279], "angle_as_laid_between_film_shortest_in_plane_bond_and_face_shortest_repeat_degrees": 15.8, "k_mesh": [4, 2, 1], "electron_barrier_with_HSE06_edges_eV": 2.78, "ceramic_HSE06_gap_on_its_mesh_eV": 6.65, "barrier_range_over_the_middle_atoms_eV": 0.21, "barrier_definition": "The bulk's HSE06 conduction edge, lined up on the electrostatic potential at the slab's middle atoms, less the slab's r²SCAN+rVV10 Fermi level. The range is the span of those atoms' line-ups. That span is between single sites of a thin, relaxed slab, and isn't the mean's error. In 173 test designs the innermost atoms alone moved the mean by at most about 0.25 eV.", "bulk_HSE06_and_r2SCAN_edges_seconds_on_16_CPUs": 3, "structure_relaxed_by_PET_MAD": {"cell_angstrom": [[3.937, 5.567, 0.0], [-11.81, 5.567, 0.0], [0.0, 0.0, 27.707]], "elements": ["Na", "Na", "Na", "Na", "Cl", "Cl", "Cl", "Cl", "Na", "Na", "Na", "Na", "Cl", "Cl", "Cl", "Cl", "Na", "Na", "Na", "Na", "Cl", "Cl", "Cl", "Cl", "Na", "Na", "Na", "Na", "Cl", "Cl", "Cl", "Cl", "Na", "Na", "Na", "Na", "Cl", "Cl", "Cl", "Cl", "Cu", "Cu", "Cu", "Cu", "Cu", "Cu", "Cu", "Cu", "Cu", "Cu", "Cu", "Cu", "Cu", "Cu", "Cu", "Cu", "Cu", "Cu", "Cu", "Cu", "Cu", "Cu", "Cu", "Cu", "Cu", "Cu", "Cu", "Cu", "Cu", "Cu", "Cu", "Cu", "Cu", "Cu", "Cu", "Cu", "Cu", "Cu", "Cu", "Cu", "Cu", "Cu", "Cu", "Cu", "Cu", "Cu", "Cu", "Cu", "Cu", "Cu", "Cu", "Cu", "Cu", "Cu", "Cu", "Cu", "Cu", "Cu", "Cu", "Cu", "Cu", "Cu", "Cu", "Cu"], "positions_angstrom": [[-5.91, 8.356, 5.679], [-5.91, 2.788, 5.679], [1.963, 2.788, 5.679], [-1.974, 2.788, 5.679], [-5.898, 5.567, 5.5], [-1.961, 5.567, 5.5], [-9.835, 5.567, 5.5], [1.975, 5.567, 5.5], [-7.864, 5.57, 7.423], [-3.927, 5.57, 7.423], [-11.8, 5.57, 7.423], [0.01, 5.57, 7.423], [-7.873, 8.351, 7.505], [-3.937, 8.351, 7.505], [-0.0, 2.784, 7.505], [-3.937, 2.784, 7.505], [-5.905, 8.351, 9.481], [-5.905, 2.784, 9.481], [1.968, 2.784, 9.481], [-1.968, 2.784, 9.481], [-5.905, 5.567, 9.481], [-1.968, 5.567, 9.481], [-9.842, 5.567, 9.481], [1.968, 5.567, 9.481], [-7.874, 5.574, 11.444], [-3.96, 5.568, 11.468], [3.964, 5.58, 11.469], [0.004, 5.572, 11.487], [-7.874, 8.368, 11.47], [-3.937, 8.346, 11.472], [0.017, 2.8, 11.476], [-3.953, 2.776, 11.474], [-5.909, 8.357, 13.338], [-5.911, 2.784, 13.349], [1.974, 2.806, 13.348], [-1.973, 2.792, 13.326], [-5.979, 5.591, 13.468], [-2.032, 5.521, 13.464], [-9.757, 5.567, 13.485], [2.055, 5.634, 13.473], [-0.654, 3.13, 16.083], [2.523, 6.261, 15.927], [1.784, 3.804, 16.123], [-2.369, 4.892, 15.914], [-3.124, 2.456, 16.1], [0.078, 5.568, 16.086], [-4.83, 4.167, 16.073], [-1.628, 7.349, 16.126], [-6.539, 5.92, 15.9], [-3.387, 9.046, 16.087], [-4.085, 6.658, 16.085], [-8.27, 7.681, 16.067], [-9.056, 5.218, 15.906], [-5.833, 8.358, 16.164], [-10.751, 6.978, 16.075], [-7.57, 10.062, 16.077], [0.373, 4.132, 18.127], [-0.386, 1.667, 18.078], [2.837, 4.842, 18.099], [-1.36, 5.859, 18.089], [-2.081, 3.455, 18.096], [1.122, 6.566, 18.091], [-3.787, 5.179, 18.07], [-4.543, 2.744, 18.14], [-5.55, 6.883, 18.101], [-6.259, 4.492, 18.087], [-3.078, 7.616, 18.133], [-7.265, 8.651, 18.14], [-7.987, 6.19, 18.01], [-4.789, 9.372, 18.115], [-9.714, 7.942, 18.129], [-10.437, 5.518, 18.08], [1.403, 5.13, 20.151], [0.665, 2.695, 20.151], [-0.073, 0.259, 20.151], [-0.319, 6.87, 20.151], [-1.057, 4.434, 20.151], [-1.796, 1.999, 20.151], [-2.78, 6.174, 20.151], [-3.518, 3.738, 20.151], [-4.502, 7.914, 20.151], [-5.24, 5.478, 20.151], [-5.978, 3.043, 20.151], [-6.224, 9.654, 20.151], [-6.962, 7.218, 20.151], [-7.7, 4.782, 20.151], [-8.684, 8.958, 20.151], [-9.423, 6.522, 20.151], [-0.729, 3.043, 22.207], [2.469, 6.174, 22.207], [1.731, 3.738, 22.207], [-2.452, 4.782, 22.207], [-3.19, 2.347, 22.207], [0.009, 5.478, 22.207], [-4.912, 4.086, 22.207], [-1.713, 7.218, 22.207], [-6.634, 5.826, 22.207], [-3.436, 8.958, 22.207], [-4.174, 6.522, 22.207], [-8.356, 7.566, 22.207], [-9.094, 5.13, 22.207], [-5.896, 8.262, 22.207], [-10.817, 6.87, 22.207], [-7.618, 10.002, 22.207]]}, "structure_relaxed_by_DFT": {"cell_angstrom": [[3.937, 5.567, 0.0], [-11.81, 5.567, 0.0], [0.0, 0.0, 27.707]], "elements": ["Na", "Na", "Na", "Na", "Cl", "Cl", "Cl", "Cl", "Na", "Na", "Na", "Na", "Cl", "Cl", "Cl", "Cl", "Na", "Na", "Na", "Na", "Cl", "Cl", "Cl", "Cl", "Na", "Na", "Na", "Na", "Cl", "Cl", "Cl", "Cl", "Na", "Na", "Na", "Na", "Cl", "Cl", "Cl", "Cl", "Cu", "Cu", "Cu", "Cu", "Cu", "Cu", "Cu", "Cu", "Cu", "Cu", "Cu", "Cu", "Cu", "Cu", "Cu", "Cu", "Cu", "Cu", "Cu", "Cu", "Cu", "Cu", "Cu", "Cu", "Cu", "Cu", "Cu", "Cu", "Cu", "Cu", "Cu", "Cu", "Cu", "Cu", "Cu", "Cu", "Cu", "Cu", "Cu", "Cu", "Cu", "Cu", "Cu", "Cu", "Cu", "Cu", "Cu", "Cu", "Cu", "Cu", "Cu", "Cu", "Cu", "Cu", "Cu", "Cu", "Cu", "Cu", "Cu", "Cu", "Cu", "Cu", "Cu", "Cu"], "positions_angstrom": [[-5.91, 8.356, 5.679], [-5.91, 2.788, 5.679], [1.963, 2.788, 5.679], [-1.974, 2.788, 5.679], [-5.898, 5.567, 5.5], [-1.961, 5.567, 5.5], [-9.835, 5.567, 5.5], [1.975, 5.567, 5.5], [-7.864, 5.57, 7.423], [-3.927, 5.57, 7.423], [-11.8, 5.57, 7.423], [0.01, 5.57, 7.423], [-7.873, 8.351, 7.505], [-3.937, 8.351, 7.505], [-0.0, 2.784, 7.505], [-3.937, 2.784, 7.505], [-5.905, 8.351, 9.481], [-5.905, 2.784, 9.481], [1.968, 2.784, 9.481], [-1.968, 2.784, 9.481], [-5.905, 5.567, 9.481], [-1.968, 5.567, 9.481], [-9.842, 5.567, 9.481], [1.968, 5.567, 9.481], [-7.873, 5.569, 11.453], [-3.952, 5.564, 11.476], [3.959, 5.574, 11.477], [0.006, 5.568, 11.492], [-7.868, 8.358, 11.439], [-3.936, 8.346, 11.444], [0.013, 2.788, 11.451], [-3.945, 2.781, 11.452], [-5.906, 8.357, 13.324], [-5.911, 2.783, 13.339], [1.984, 2.789, 13.333], [-1.963, 2.781, 13.332], [-5.954, 5.581, 13.428], [-2.003, 5.537, 13.422], [-9.783, 5.564, 13.43], [2.016, 5.595, 13.415], [-0.635, 3.113, 16.085], [2.551, 6.252, 15.971], [1.806, 3.794, 16.103], [-2.356, 4.857, 15.956], [-3.11, 2.433, 16.1], [0.099, 5.55, 16.076], [-4.817, 4.145, 16.062], [-1.614, 7.32, 16.108], [-6.529, 5.901, 15.943], [-3.366, 9.02, 16.084], [-4.072, 6.626, 16.073], [-8.257, 7.661, 16.076], [-9.022, 5.197, 15.956], [-5.812, 8.339, 16.149], [-10.731, 6.961, 16.062], [-7.544, 10.05, 16.067], [0.382, 4.133, 18.115], [-0.373, 1.673, 18.088], [2.84, 4.838, 18.085], [-1.351, 5.86, 18.084], [-2.076, 3.449, 18.094], [1.12, 6.56, 18.093], [-3.79, 5.176, 18.068], [-4.542, 2.74, 18.128], [-5.539, 6.887, 18.099], [-6.256, 4.489, 18.08], [-3.072, 7.609, 18.122], [-7.254, 8.653, 18.13], [-7.984, 6.197, 18.044], [-4.785, 9.369, 18.106], [-9.71, 7.943, 18.117], [-10.441, 5.518, 18.075], [1.389, 5.14, 20.139], [0.651, 2.705, 20.139], [-0.087, 0.269, 20.139], [-0.333, 6.88, 20.139], [-1.071, 4.444, 20.139], [-1.809, 2.009, 20.139], [-2.793, 6.184, 20.139], [-3.531, 3.748, 20.139], [-4.516, 7.924, 20.139], [-5.254, 5.488, 20.139], [-5.992, 3.052, 20.139], [-6.238, 9.664, 20.139], [-6.976, 7.228, 20.139], [-7.714, 4.792, 20.139], [-8.698, 8.968, 20.139], [-9.436, 6.532, 20.139], [-0.743, 3.052, 22.195], [2.456, 6.184, 22.195], [1.717, 3.748, 22.195], [-2.465, 4.792, 22.195], [-3.203, 2.357, 22.195], [-0.005, 5.488, 22.195], [-4.926, 4.096, 22.195], [-1.727, 7.228, 22.195], [-6.648, 5.836, 22.195], [-3.449, 8.968, 22.195], [-4.188, 6.532, 22.195], [-8.37, 7.576, 22.195], [-9.108, 5.14, 22.195], [-5.91, 8.272, 22.195], [-10.83, 6.88, 22.195], [-7.632, 10.012, 22.195]]}, "run_times": ["search of a film's placings with PET-MAD (104 atoms): 52 s on 16 vCPUs (AMD EPYC).", "r²SCAN+rVV10 relaxation of a slab, 5 runs (40 to 104 atoms): 21 to 139 s each on 16 vCPUs (AMD EPYC).", "r²SCAN+rVV10 levels of a slab (104 atoms): 73 s on 16 vCPUs (AMD EPYC)."]}